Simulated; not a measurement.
{"formula": "LaBiO3", "space_group": "R3c", "property": "band gap", "method": {"name": "HSE06, without phonons or spin–orbit coupling, but for the values that name the coupling", "program": "dft", "known_error": "In our tests on 56 compounds of Tl, Pb or Bi, HSE06 without spin–orbit coupling missed the measured gap by 0.5 eV on average, and was usually too wide."}, "notes": ["HSE06's band edges were sought on its k-mesh, at points where the ground state's bands lie at or near their edges, and where its own levels pointed to a narrower gap. So a place that symmetry doesn't fix is usually taken from those bands, and is only rough.", "The change that spin–orbit coupling makes to the gap is from HSE06 made self-consistent with it.", "In our tests on 16 gaps under 4 eV, HSE06 with the coupling was 0.2 eV narrower than measured on average, and it can be 1 eV narrower in an ionic crystal.", "Coordinates of k are in the reciprocal axes of the conventional cell."], "structure": {"cell": {"a": 6.343, "c": 14.746}, "sites": [["La", "6a", 0, 0, 0], ["Bi", "6a", 0, 0, 0.2247], ["O", "18b", 0.0137, 0.27, 0.1279]], "relaxed_in": "r²SCAN", "starting_structure": "a calculated one from the Materials Project"}, "values": {"band_gap_eV": 4.39, "gap_type": "indirect", "valence_top_at": "near k = (0, 0, 1.34)", "conduction_bottom_at": "zone-boundary point k = (0, 0.5, 1)", "least_direct_gap_eV": 4.5, "least_direct_gap_at": "zone-boundary point k = (0, 0.5, 1)", "band_gap_with_spin_orbit_eV": 3.91, "least_direct_gap_with_spin_orbit_eV": 3.99}, "ground_state": {"method": "r²SCAN", "program": "dft", "energy_above_hull_meV_per_atom": 83, "band_gap_eV": 3.7, "band_gap_with_spin_orbit_eV": 3.23, "magnetic_order": "none"}, "run_times": {"this_property": ["HSE06 single point with band energies, 2 runs (10 atoms, 3×3×3 k-mesh): 25 s (bands at 3 k-points) and 32 s (bands at 4 k-points) on 16 vCPUs (AMD EPYC).", "HSE06+SOC single point with band energies (10 atoms, 3×3×3 k-mesh, bands at 4 k-points): 2.7 min on 16 vCPUs (AMD EPYC).", "Together these used 58 vCPU-minutes."]}}